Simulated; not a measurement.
{"formula": "Pr4Mn2As5", "space_group": "P-3m1", "property": "magnetic moments under pressure", "method": {"name": "r²SCAN, from cells of slightly less and more volume with the shape and atoms relaxed, at 0 K", "program": "our DFT code", "known_error": "In our tests of r²SCAN on three strongly magnetic metals, the net moment's fall with pressure was within 12% of the measured one in two of them, but three times too small in YFe₂, and in 29 crystals whose d ln m/d ln V was 1 or more, another meta-GGA found no magnetic order in half, and typically differed by a factor of two in the rest; none of those tests used our PAW files with 4f in the core."}, "notes": ["The remaining notes are on the crystal's structure and ground state.", "Pr is calculated as trivalent, with its 4f electrons held in the core, so their moment and levels are left out. Its PAW file is pslibrary's, regenerated with an added f projector that was set by agreement with VASP.", "r²SCAN can give a metal moments that are too large, or that the real one lacks, and can choose the wrong order."], "structure": {"cell": {"a": 4.282, "c": 17.558}, "sites": [["Pr", "2c", 0, 0, 0.2965], ["Pr", "2d", "1/3", "2/3", 0.099], ["Mn", "2d", "1/3", "2/3", 0.5489], ["As", "1a", 0, 0, 0], ["As", "2d", "1/3", "2/3", 0.4057], ["As", "2d", "1/3", "2/3", 0.7987]], "relaxed_in": "r²SCAN", "starting_structure": "a calculated one from the Materials Project"}, "values": {"log_moment_slope_with_log_volume": 0.36, "hydrostatic_bulk_modulus_GPa": 73.0}, "ground_state": {"method": "r²SCAN", "program": "our DFT code", "energy_above_hull_meV_per_atom": 0, "magnetic_order_without_4f_moments": "antiferromagnetic"}, "notes_on_the_results": {"notes": ["With 2% less and more volume (steps of 0.02 in ln V), and the shape and atoms relaxed, in the same magnetic order, the pressure changes by +1.52 and −1.40 GPa, which is a bulk modulus of 73.0 GPa. Each 1% of volume changes a by 0.34% and c by 0.32%.", "The integral of the spin density's size, which is 0.83 μB per atom, changes by −0.75% when squeezed and by +0.70% when stretched, so d ln m/d ln V is 0.36."]}, "run_times": {"this_property": ["Our DFT code, r²SCAN relaxation in a fixed cell, 5 runs (11 atoms, 441 k-points, spin-polarised): from 30 s (3 steps) to 57 s (4 steps) on 16 vCPUs (AMD EPYC), summing to 3.9 min."]}}